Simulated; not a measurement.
{"formula": "C14H8S4", "space_group": "P-1", "property": "band gap", "method": {"name": "HSE06, without phonons or spin–orbit coupling, but for the values that name the coupling", "program": "dft", "known_error": ""}, "notes": ["Coordinates of k are in the reciprocal axes of the conventional cell."], "values": {"band_gap_eV": 2.77, "gap_type": "indirect, but nearly direct", "valence_top_at": "zone-boundary point k = (0.5, 0.5, 0.5)", "conduction_bottom_at": "zone-boundary point k = (0, 0, 0.5)", "least_direct_gap_eV": 2.78, "least_direct_gap_at": "zone-boundary point k = (0, 0, 0.5)", "band_gap_with_spin_orbit_eV": 2.77}, "structure": {"cell": {"a": 8.56, "b": 9.405, "c": 9.489, "alpha": 73.57, "beta": 62.96, "gamma": 65.23}, "sites": [["C", "2i", 0.007, 0.4512, 0.4555], ["C", "2i", 0.0089, 0.1892, 0.07], ["C", "2i", 0.0385, 0.7576, 0.6375], ["C", "2i", 0.0447, 0.3301, 0.2225], ["C", "2i", 0.0702, 0.3025, 0.0758], ["C", "2i", 0.0735, 0.898, 0.791], ["C", "2i", 0.0961, 0.8726, 0.6442], ["C", "2i", 0.4164, 0.427, 0.7023], ["C", "2i", 0.4242, 0.8456, 0.1247], ["C", "2i", 0.4492, 0.279, 0.671], ["C", "2i", 0.4585, 0.6973, 0.0933], ["C", "2i", 0.4622, 0.438, 0.821], ["C", "2i", 0.4722, 0.8573, 0.2416], ["C", "2i", 0.4902, 0.0448, 0.5498], ["H", "2i", 0.0249, 0.1712, 0.9556], ["H", "2i", 0.1225, 0.9855, 0.7946], ["H", "2i", 0.135, 0.3697, 0.9674], ["H", "2i", 0.1603, 0.9405, 0.5359], ["H", "2i", 0.3566, 0.5326, 0.6345], ["H", "2i", 0.3582, 0.9513, 0.0607], ["H", "2i", 0.4203, 0.689, 0.0024], ["H", "2i", 0.4381, 0.5537, 0.8431], ["S", "2i", 0.0682, 0.7117, 0.4591], ["S", "2i", 0.1087, 0.4734, 0.2462], ["S", "2i", 0.3942, 0.251, 0.5269], ["S", "2i", 0.443, 0.0373, 0.2868]], "relaxed_in": "r²SCAN+rVV10", "starting_structure": "a measured one from the Crystallography Open Database"}, "ground_state": {"method": "r²SCAN+rVV10", "program": "dft", "energy_above_hull_meV_per_atom": 199, "band_gap_eV": 2.01, "magnetic_order": "none"}, "notes_on_the_results": {"notes": ["Spin–orbit coupling doesn't change the gap in r²SCAN on this structure, and so is taken not to change HSE06's."]}, "run_times": {"this_property": ["HSE06 single point with band energies (52 atoms, 12 k-points, bands at 8 k-points): 34 s on 32 vCPUs (Intel Xeon).", "r²SCAN single point, 2 runs (52 atoms): 8 s (3×3×3 k-mesh) and 23 s (80 k-points) on 16 vCPUs (Intel Xeon).", "r²SCAN single point with band energies, 2 runs (52 atoms, 3×3×3 k-mesh): 24 s (bands at 45 k-points) and 28 s (bands at 107 k-points) on 16 vCPUs (Intel Xeon).", "r²SCAN+SOC single point with band energies (52 atoms, 3×3×3 k-mesh, with a search for the band edges over many further k-points): 61 s on 16 vCPUs (Intel Xeon).", "Together these used 57 vCPU-minutes.", "Of these, the runs added for a study of the band edges with spin–orbit coupling (methods run: r²SCAN, r²SCAN+SOC) used 38 vCPU-minutes.", "A calculation may also rest on runs that weren't added for it."]}}